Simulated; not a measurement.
{"formula": "BaSrH2Cl2", "space_group": "P4mm", "property": "spin–orbit splittings at the band edges", "method": {"name": "r²SCAN with spin–orbit coupling", "program": "dft", "known_error": "In our tests on 11 semiconductors with no atom heavier than tellurium, r²SCAN's split-off energies were typically 5% under the measured ones (in Carrier and Wei, arXiv:cond-mat/0403409), while its gaps are usually too narrow, and its spin splittings have had only one test against measurement (Sakano et al., arXiv:1205.3005)."}, "notes": ["The bands, and so the gap, were made self-consistent with spin–orbit coupling, with no atom moved.", "The remaining notes are on the crystal's structure and ground state.", "The gap in r²SCAN is typically 20 to 30% too narrow, by our tests."], "structure": {"cell": {"a": 4.257, "c": 7.116}, "sites": [["Ba", "1a", 0, 0, 0], ["Sr", "1b", 0.5, 0.5, 0.4108], ["H", "2c", 0.5, 0, 0.2156], ["Cl", "1a", 0, 0, 0.546], ["Cl", "1b", 0.5, 0.5, 0.8445]], "relaxed_in": "r²SCAN", "starting_structure": "a calculated one from the Open Quantum Materials Database"}, "values": {"r²SCAN_gap_without_the_coupling_eV": 4.16, "r²SCAN_gap_with_the_coupling_eV": 4.15, "valence_top_at": "Z", "conduction_bottom_at": "Z", "valence_spin_splitting_meV": 0, "valence_spin_splitting_coefficient_α_eV_Å": 0.05, "conduction_spin_splitting_meV": 0, "conduction_spin_splitting_coefficient_α_eV_Å": "under 0.05"}, "ground_state": {"method": "r²SCAN", "program": "dft", "energy_above_hull_meV_per_atom": 13, "magnetic_order": "none"}, "notes_on_the_results": {"notes": ["Without the coupling, neither edge is a threefold level that lies clear of the other bands, so no split-off energy is given.", "Spins at the valence edge: the band's two branches lie within 1 meV of each other. Near Z they part by 2αk, with a linear coefficient α of 0.05 eV Å across [0 0 1] and next to nothing along it. The spins circle round the point at right angles to k, in Rashba's pattern. Their component along any one axis makes up at most 50% of their squared length, with each direction of k weighted by its splitting squared. Rashba's pattern makes up 100% of the spins' squared length, with the same weights.", "Spins at the conduction edge: the band's two branches lie within 1 meV of each other. Near Z they have no splitting that is linear in k, or one with a coefficient under 0.05 eV Å. The fit gives about 0.008, which is too small to be resolved here."]}, "run_times": {"this_property": ["r²SCAN+SOC single point with band energies (6 atoms, 64 k-points, with a search for the band edges over many further k-points): 7 s on 16 vCPUs (AMD EPYC)."]}}